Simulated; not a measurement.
{"material": "amorphous Sn₀.₈B₀.₂O₁.₃₈N₀.₃₅ on 4H-SiC", "family": "amorphous insulators on GaN and silicon carbide", "design": {"channel": "4H-SiC", "host": "Sn", "guest": "B", "share": 0.2, "nitrogen": 0.2}, "what": "one periodic stack of amorphous Sn₀.₈B₀.₂O₁.₃₈N₀.₃₅ and 4H-SiC(0001), with two interfaces", "formula": "Sn32B8C120H24N16O64Si120", "method": "Quenched from the melt with the learned potential PET-MAD, and partly relaxed in r²SCAN with the channel's inner planes held. The barriers use this stack's line-up, HSE06 edges for the channel, and dielectric-dependent PBE0 edges for the vibrating glass. The channel is two mirrored halves, whose backs are capped with hydrogen and face each other across a gap.", "check_against_measurements": {"summary": "Barriers for holes were compared with 18 photoemission values from three groups, mostly of simple oxides on GaN. A change of insulator within one group's values was 0.63 eV off, against 1.03 eV for predicting no change, but among the metal oxides alone it was hardly better than predicting no change. Barriers for electrons failed the same check (1.6 eV off, no better than no change), and oxynitrides, the interface's own dipole and the other properties are unchecked.", "properties": {"barrier for holes": {"bar": "missed, with an error in a change of 0.63 eV, where 0.5 was allowed and predicting no change gives 1.03", "least_change_taken_as_resolved": "0.65 eV"}}, "failed": {"barrier for electrons": "an error in a change of 1.63 eV, against a bar of 0.50 and 1.60 for predicting no change"}}, "caveats": ["By our own rule, a cell is partly crystallised if its cations' strongest Bragg peak is over half a perfect crystal's. Glassy ones have 0.15 to 0.4 of it, and some lie between.", "The hybrid's gaps of these glasses can miss those of real films by about 2 eV either way. Silica's is 9.9 eV against a measured 8.9 (Afanas'ev and Stesmans, 2000), and MgO's barriers on GaN are 2.3 eV for holes and 0.1 for electrons, against a measured 1.2 and 2.8 (Supardan and colleagues, 2019)."], "caution": "Some of these results are doubtful; see the notes after them.", "quench_ps": 13.8, "partly_crystallised": false, "strongest_bragg_peak_of_the_cations": 0.206, "barriers_ev": {"electrons": -1.344, "holes": 0.621}, "r2scan_gap_at_one_k_point_ev": 0.47, "largest_force_left_ev_angstrom": 0.482, "structure_from_learned_potential": {"lattice_angstrom": [[9.228, 5.328, 0.0], [-9.228, 5.328, 0.0], [0.0, 0.0, 46.422]], "sites_fractional": [["Si", 0.9978, 0.4981, 0.5904], ["Si", 0.1699, 0.8297, 0.5922], ["Si", 0.9973, 0.9996, 0.5878], ["Si", 0.1652, 0.3343, 0.5902], ["Si", 0.3348, 0.6667, 0.5898], ["Si", 0.3301, 0.1642, 0.5908], ["Si", 0.4998, 0.4998, 0.5908], ["Si", 0.6661, 0.8311, 0.5884], ["Si", 0.5014, 0.998, 0.5912], ["Si", 0.6659, 0.3345, 0.591], ["Si", 0.8333, 0.6646, 0.5895], ["Si", 0.8318, 0.1657, 0.5913], ["C", 0.1665, 0.6645, 0.5769], ["C", 0.3339, 0.9978, 0.5778], ["C", 0.1653, 0.1674, 0.5762], ["C", 0.3333, 0.4996, 0.5767], ["C", 0.4997, 0.8327, 0.576], ["C", 0.4985, 0.3322, 0.5772], ["C", 0.6671, 0.6645, 0.5762], ["C", 0.8312, 0.0005, 0.5756], ["C", 0.6661, 0.1667, 0.5776], ["C", 0.8325, 0.4991, 0.5764], ["C", 0.0023, 0.8321, 0.5773], ["C", 0.9977, 0.3315, 0.5769], ["Si", 0.1666, 0.6664, 0.5364], ["Si", 0.3334, 0.9994, 0.5369], ["Si", 0.1667, 0.1672, 0.536], ["Si", 0.3333, 0.4999, 0.5362], ["Si", 0.4997, 0.8334, 0.5359], ["Si", 0.4997, 0.333, 0.5366], ["Si", 0.6665, 0.6659, 0.5359], ["Si", 0.8328, 0.0007, 0.5357], ["Si", 0.6664, 0.1666, 0.5367], ["Si", 0.833, 0.4996, 0.5361], ["Si", 0.0009, 0.8329, 0.5364], ["Si", 0.9993, 0.3327, 0.5364], ["C", 0.1667, 0.5, 0.5227], ["C", 0.3333, 0.8333, 0.5227], ["C", 0.1667, 1.0, 0.5227], ["C", 0.3333, 0.3333, 0.5227], ["C", 0.5, 0.6667, 0.5227], ["C", 0.5, 0.1667, 0.5227], ["C", 0.6667, 0.5, 0.5227], ["C", 0.8333, 0.8333, 0.5227], ["C", 0.6667, 1.0, 0.5227], ["C", 0.8333, 0.3333, 0.5227], ["C", 0.0, 0.6667, 0.5227], ["C", 0.0, 0.1667, 0.5227], ["Si", 0.1667, 0.5, 0.4819], ["Si", 0.3333, 0.8333, 0.4819], ["Si", 0.1667, 1.0, 0.4819], ["Si", 0.3333, 0.3333, 0.4819], ["Si", 0.5, 0.6667, 0.4819], ["Si", 0.5, 0.1667, 0.4819], ["Si", 0.6667, 0.5, 0.4819], ["Si", 0.8333, 0.8333, 0.4819], ["Si", 0.6667, 1.0, 0.4819], ["Si", 0.8333, 0.3333, 0.4819], ["Si", 0.0, 0.6667, 0.4819], ["Si", 0.0, 0.1667, 0.4819], ["C", 0.1667, 0.6667, 0.4683], ["C", 0.3333, 0.0, 0.4683], ["C", 0.1667, 0.1667, 0.4683], ["C", 0.3333, 0.5, 0.4683], ["C", 0.5, 0.8333, 0.4683], ["C", 0.5, 0.3333, 0.4683], ["C", 0.6667, 0.6667, 0.4683], ["C", 0.8333, 0.0, 0.4683], ["C", 0.6667, 0.1667, 0.4683], ["C", 0.8333, 0.5, 0.4683], ["C", 0.0, 0.8333, 0.4683], ["C", 0.0, 0.3333, 0.4683], ["Si", 0.1667, 0.6667, 0.4276], ["Si", 0.3333, 0.0, 0.4276], ["Si", 0.1667, 0.1667, 0.4276], ["Si", 0.3333, 0.5, 0.4276], ["Si", 0.5, 0.8333, 0.4276], ["Si", 0.5, 0.3333, 0.4276], ["Si", 0.6667, 0.6667, 0.4276], ["Si", 0.8333, 0.0, 0.4276], ["Si", 0.6667, 0.1667, 0.4276], ["Si", 0.8333, 0.5, 0.4276], ["Si", 0.0, 0.8333, 0.4276], ["Si", 0.0, 0.3333, 0.4276], ["C", 1.0, 0.5, 0.4142], ["C", 0.1667, 0.8333, 0.4142], ["C", 0.0, 0.0, 0.4142], ["C", 0.1667, 0.3333, 0.4142], ["C", 0.3333, 0.6667, 0.4142], ["C", 0.3333, 0.1667, 0.4142], ["C", 0.5, 0.5, 0.4142], ["C", 0.6667, 0.8333, 0.4142], ["C", 0.5, 1.0, 0.4142], ["C", 0.6667, 0.3333, 0.4142], ["C", 0.8333, 0.6667, 0.4142], ["C", 0.8333, 0.1667, 0.4142], ["Si", 1.0, 0.5, 0.3734], ["Si", 0.1667, 0.8333, 0.3734], ["Si", 0.0, 0.0, 0.3734], ["Si", 0.1667, 0.3333, 0.3734], ["Si", 0.3333, 0.6667, 0.3734], ["Si", 0.3333, 0.1667, 0.3734], ["Si", 0.5, 0.5, 0.3734], ["Si", 0.6667, 0.8333, 0.3734], ["Si", 0.5, 1.0, 0.3734], ["Si", 0.6667, 0.3333, 0.3734], ["Si", 0.8333, 0.6667, 0.3734], ["Si", 0.8333, 0.1667, 0.3734], ["C", 0.1667, 0.6667, 0.3598], ["C", 0.3333, 0.0, 0.3598], ["C", 0.1667, 0.1667, 0.3598], ["C", 0.3333, 0.5, 0.3598], ["C", 0.5, 0.8333, 0.3598], ["C", 0.5, 0.3333, 0.3598], ["C", 0.6667, 0.6667, 0.3598], ["C", 0.8333, 0.0, 0.3598], ["C", 0.6667, 0.1667, 0.3598], ["C", 0.8333, 0.5, 0.3598], ["C", 0.0, 0.8333, 0.3598], ["C", 0.0, 0.3333, 0.3598], ["H", 0.1667, 0.6667, 0.3367], ["H", 0.3333, 0.0, 0.3367], ["H", 0.1667, 0.1667, 0.3367], ["H", 0.3333, 0.5, 0.3367], ["H", 0.5, 0.8333, 0.3367], ["H", 0.5, 0.3333, 0.3367], ["H", 0.6667, 0.6667, 0.3367], ["H", 0.8333, 0.0, 0.3367], ["H", 0.6667, 0.1667, 0.3367], ["H", 0.8333, 0.5, 0.3367], ["H", 0.0, 0.8333, 0.3367], ["H", 0.0, 0.3333, 0.3367], ["Si", 0.9973, 0.5017, 0.9988], ["Si", 0.164, 0.8347, 0.0017], ["Si", 0.002, 0.003, 0.9989], ["Si", 0.1648, 0.3345, 0.9987], ["Si", 0.33, 0.6689, 0.9984], ["Si", 0.3361, 0.1714, 0.0009], ["Si", 0.4986, 0.5056, 0.0013], ["Si", 0.6656, 0.835, 0.999], ["Si", 0.501, 0.0025, 0.0002], ["Si", 0.66, 0.3358, 0.0008], ["Si", 0.8337, 0.6728, 0.998], ["Si", 0.8232, 0.1681, 0.9979], ["C", 0.164, 0.6672, 0.0138], ["C", 0.3337, 0.0023, 0.0138], ["C", 0.1667, 0.1685, 0.0129], ["C", 0.3293, 0.5012, 0.0134], ["C", 0.4989, 0.8343, 0.0133], ["C", 0.4976, 0.3377, 0.015], ["C", 0.6676, 0.6702, 0.0136], ["C", 0.8338, 0.0044, 0.0117], ["C", 0.6638, 0.1704, 0.0142], ["C", 0.8302, 0.503, 0.0123], ["C", 0.9975, 0.8362, 0.0138], ["C", 0.9957, 0.3319, 0.012], ["Si", 0.1664, 0.6663, 0.054], ["Si", 0.3338, 0.0003, 0.0543], ["Si", 0.1665, 0.167, 0.0539], ["Si", 0.3322, 0.5002, 0.0539], ["Si", 0.4995, 0.833, 0.0537], ["Si", 0.4996, 0.3341, 0.0548], ["Si", 0.6673, 0.6675, 0.0539], ["Si", 0.8336, 0.0011, 0.0532], ["Si", 0.6666, 0.1674, 0.0543], ["Si", 0.8331, 0.501, 0.0535], ["Si", 0.9989, 0.8336, 0.0541], ["Si", 0.999, 0.3328, 0.0532], ["C", 0.1667, 0.5, 0.0677], ["C", 0.3333, 0.8333, 0.0677], ["C", 0.1667, 1.0, 0.0677], ["C", 0.3333, 0.3333, 0.0677], ["C", 0.5, 0.6667, 0.0677], ["C", 0.5, 0.1667, 0.0677], ["C", 0.6667, 0.5, 0.0677], ["C", 0.8333, 0.8333, 0.0677], ["C", 0.6667, 1.0, 0.0677], ["C", 0.8333, 0.3333, 0.0677], ["C", 0.0, 0.6667, 0.0677], ["C", 0.0, 0.1667, 0.0677], ["Si", 0.1667, 0.5, 0.1085], ["Si", 0.3333, 0.8333, 0.1085], ["Si", 0.1667, 1.0, 0.1085], ["Si", 0.3333, 0.3333, 0.1085], ["Si", 0.5, 0.6667, 0.1085], ["Si", 0.5, 0.1667, 0.1085], ["Si", 0.6667, 0.5, 0.1085], ["Si", 0.8333, 0.8333, 0.1085], ["Si", 0.6667, 1.0, 0.1085], ["Si", 0.8333, 0.3333, 0.1085], ["Si", 0.0, 0.6667, 0.1085], ["Si", 0.0, 0.1667, 0.1085], ["C", 0.1667, 0.6667, 0.1221], ["C", 0.3333, 0.0, 0.1221], ["C", 0.1667, 0.1667, 0.1221], ["C", 0.3333, 0.5, 0.1221], ["C", 0.5, 0.8333, 0.1221], ["C", 0.5, 0.3333, 0.1221], ["C", 0.6667, 0.6667, 0.1221], ["C", 0.8333, 0.0, 0.1221], ["C", 0.6667, 0.1667, 0.1221], ["C", 0.8333, 0.5, 0.1221], ["C", 0.0, 0.8333, 0.1221], ["C", 0.0, 0.3333, 0.1221], ["Si", 0.1667, 0.6667, 0.1627], ["Si", 0.3333, 0.0, 0.1627], ["Si", 0.1667, 0.1667, 0.1627], ["Si", 0.3333, 0.5, 0.1627], ["Si", 0.5, 0.8333, 0.1627], ["Si", 0.5, 0.3333, 0.1627], ["Si", 0.6667, 0.6667, 0.1627], ["Si", 0.8333, 0.0, 0.1627], ["Si", 0.6667, 0.1667, 0.1627], ["Si", 0.8333, 0.5, 0.1627], ["Si", 0.0, 0.8333, 0.1627], ["Si", 0.0, 0.3333, 0.1627], ["C", 1.0, 0.5, 0.1762], ["C", 0.1667, 0.8333, 0.1762], ["C", 0.0, 0.0, 0.1762], ["C", 0.1667, 0.3333, 0.1762], ["C", 0.3333, 0.6667, 0.1762], ["C", 0.3333, 0.1667, 0.1762], ["C", 0.5, 0.5, 0.1762], ["C", 0.6667, 0.8333, 0.1762], ["C", 0.5, 1.0, 0.1762], ["C", 0.6667, 0.3333, 0.1762], ["C", 0.8333, 0.6667, 0.1762], ["C", 0.8333, 0.1667, 0.1762], ["Si", 1.0, 0.5, 0.217], ["Si", 0.1667, 0.8333, 0.217], ["Si", 0.0, 0.0, 0.217], ["Si", 0.1667, 0.3333, 0.217], ["Si", 0.3333, 0.6667, 0.217], ["Si", 0.3333, 0.1667, 0.217], ["Si", 0.5, 0.5, 0.217], ["Si", 0.6667, 0.8333, 0.217], ["Si", 0.5, 1.0, 0.217], ["Si", 0.6667, 0.3333, 0.217], ["Si", 0.8333, 0.6667, 0.217], ["Si", 0.8333, 0.1667, 0.217], ["C", 0.1667, 0.6667, 0.2305], ["C", 0.3333, 0.0, 0.2305], ["C", 0.1667, 0.1667, 0.2305], ["C", 0.3333, 0.5, 0.2305], ["C", 0.5, 0.8333, 0.2305], ["C", 0.5, 0.3333, 0.2305], ["C", 0.6667, 0.6667, 0.2305], ["C", 0.8333, 0.0, 0.2305], ["C", 0.6667, 0.1667, 0.2305], ["C", 0.8333, 0.5, 0.2305], ["C", 0.0, 0.8333, 0.2305], ["C", 0.0, 0.3333, 0.2305], ["H", 0.1667, 0.6667, 0.2536], ["H", 0.3333, 0.0, 0.2536], ["H", 0.1667, 0.1667, 0.2536], ["H", 0.3333, 0.5, 0.2536], ["H", 0.5, 0.8333, 0.2536], ["H", 0.5, 0.3333, 0.2536], ["H", 0.6667, 0.6667, 0.2536], ["H", 0.8333, 0.0, 0.2536], ["H", 0.6667, 0.1667, 0.2536], ["H", 0.8333, 0.5, 0.2536], ["H", 0.0, 0.8333, 0.2536], ["H", 0.0, 0.3333, 0.2536], ["Sn", 0.8765, 0.033, 0.7061], ["Sn", 0.8147, 0.9066, 0.768], ["O", 0.6266, 0.4992, 0.7329], ["N", 0.218, 0.3728, 0.7966], ["O", 0.5024, 0.5092, 0.6257], ["O", 0.0222, 0.0119, 0.9628], ["O", 0.502, 0.5162, 0.9666], ["N", 0.701, 0.8253, 0.7308], ["O", 0.1641, 0.3286, 0.9631], ["O", 0.3484, 0.1552, 0.7197], ["N", 0.357, 0.1872, 0.9632], ["Sn", 0.3168, 0.9607, 0.941], ["O", 0.3002, 0.389, 0.7357], ["Sn", 0.8032, 0.5148, 0.7806], ["N", 0.7684, 0.9012, 0.6739], ["O", 0.6703, 0.8372, 0.9642], ["Sn", 0.1912, 0.9686, 0.8771], ["O", 0.8289, 0.1636, 0.6271], ["O", 0.4891, 0.574, 0.6888], ["O", 0.0442, 0.0525, 0.9068], ["O", 0.4756, 0.1947, 0.804], ["N", 0.3976, 0.0031, 0.8601], ["Sn", 0.3772, 0.8667, 0.8278], ["O", 0.9446, 0.5882, 0.7408], ["O", 0.4919, 0.5916, 0.919], ["Sn", 0.8153, 0.1231, 0.8259], ["O", 0.5047, 0.3773, 0.9283], ["B", 0.503, 0.5016, 0.937], ["Sn", 0.4994, 0.7324, 0.7137], ["O", 0.6963, 0.3185, 0.8325], ["Sn", 0.3695, 0.0555, 0.7665], ["Sn", 0.355, 0.5066, 0.6525], ["Sn", 0.8091, 0.6836, 0.7247], ["O", 0.9858, 0.4913, 0.6252], ["O", 0.4663, 0.8092, 0.6762], ["Sn", 0.1449, 0.2442, 0.7596], ["O", 0.2011, 0.5432, 0.6706], ["O", 0.243, 0.1419, 0.7786], ["B", 0.0924, 0.617, 0.8196], ["Sn", 0.5031, 0.7699, 0.9366], ["N", 0.8522, 0.9695, 0.8083], ["N", 0.5123, 0.0148, 0.9631], ["O", 0.8143, 0.647, 0.6802], ["O", 0.8404, 0.6896, 0.963], ["O", 0.0116, 0.8101, 0.8562], ["O", 0.3566, 0.9849, 0.6786], ["B", 0.0932, 0.3913, 0.8096], ["O", 0.5492, 0.5853, 0.791], ["O", 0.9878, 0.9995, 0.6229], ["O", 0.3428, 0.6692, 0.6253], ["O", 0.293, 0.8898, 0.7926], ["Sn", 0.7594, 0.458, 0.6599], ["N", 0.164, 0.3386, 0.6276], ["B", 0.6497, 0.1164, 0.949], ["O", 0.1733, 0.8153, 0.6273], ["Sn", 0.538, 0.0108, 0.8914], ["Sn", 0.4449, 0.3795, 0.7095], ["O", 0.5066, 0.9853, 0.6264], ["O", 0.4648, 0.7558, 0.8135], ["O", 0.8527, 0.7386, 0.7685], ["Sn", 0.1798, 0.951, 0.7027], ["O", 0.8826, 0.3975, 0.679], ["O", 0.9739, 0.8937, 0.7166], ["O", 0.0871, 0.9653, 0.6667], ["Sn", 0.1595, 0.1617, 0.6491], ["O", 0.1567, 0.8438, 0.9669], ["O", 0.1053, 0.834, 0.9131], ["N", 0.6314, 0.8938, 0.9023], ["O", 0.6128, 0.0799, 0.8156], ["N", 0.3233, 0.6701, 0.962], ["N", 0.0935, 0.3841, 0.8436], ["N", 0.177, 0.1218, 0.849], ["O", 0.9939, 0.4998, 0.9645], ["O", 0.4808, 0.4354, 0.8337], ["O", 0.1373, 0.737, 0.6931], ["O", 0.6732, 0.8312, 0.6231], ["Sn", 0.0837, 0.2097, 0.8749], ["O", 0.8346, 0.6605, 0.6253], ["Sn", 0.8675, 0.8384, 0.8375], ["O", 0.0174, 0.196, 0.6776], ["O", 0.7825, 0.1624, 0.9631], ["Sn", 0.3162, 0.2536, 0.8182], ["B", 0.7433, 0.874, 0.8915], ["O", 0.9505, 0.5842, 0.8178], ["Sn", 0.2038, 0.1978, 0.9353], ["N", 0.9395, 0.1081, 0.7467], ["B", 0.5767, 0.5511, 0.8178], ["Sn", 0.3635, 0.5953, 0.7856], ["Sn", 0.9438, 0.8425, 0.9332], ["Sn", 0.8732, 0.8238, 0.652], ["O", 0.789, 0.7876, 0.9043], ["O", 0.5432, 0.0948, 0.7435], ["N", 0.3402, 0.6767, 0.745], ["Sn", 0.8218, 0.5042, 0.8582], ["O", 0.6289, 0.331, 0.9657], ["O", 0.3157, 0.3179, 0.6735], ["N", 0.8933, 0.2387, 0.8671], ["O", 0.3172, 0.0993, 0.9107], ["O", 0.6658, 0.34, 0.6258], ["Sn", 0.5307, 0.1294, 0.7017], ["B", 0.502, 0.2988, 0.9523], ["Sn", 0.1551, 0.679, 0.7345], ["O", 0.9514, 0.2857, 0.8001], ["O", 0.8012, 0.9378, 0.8646], ["Sn", 0.0075, 0.3581, 0.6543], ["O", 0.5826, 0.3258, 0.6854], ["N", 0.9746, 0.3667, 0.8542], ["Sn", 0.2731, 0.7672, 0.6585], ["O", 0.2134, 0.3368, 0.9053], ["O", 0.1839, 0.6999, 0.8401], ["O", 0.3128, 0.1559, 0.6251], ["O", 0.6873, 0.0958, 0.6876], ["O", 0.6444, 0.1609, 0.9213], ["B", 0.5948, 0.203, 0.8187], ["O", 0.7194, 0.6283, 0.8295], ["Sn", 0.6578, 0.9761, 0.6511], ["O", 0.1359, 0.5455, 0.7988], ["O", 0.3739, 0.8509, 0.9142], ["O", 0.2179, 0.8899, 0.7408], ["Sn", 0.145, 0.5229, 0.9346]]}, "structure_after_r2scan": {"lattice_angstrom": [[9.228, 5.328, 0.0], [-9.228, 5.328, 0.0], [0.0, 0.0, 46.422]], "sites_fractional": [["Si", 0.9956, 0.4977, 0.5906], ["Si", 0.1686, 0.8313, 0.5919], ["Si", 0.9973, 0.9984, 0.5891], ["Si", 0.1653, 0.3341, 0.5907], ["Si", 0.3336, 0.6658, 0.59], ["Si", 0.3304, 0.1644, 0.5911], ["Si", 0.4995, 0.4991, 0.5906], ["Si", 0.6667, 0.83, 0.589], ["Si", 0.5001, 0.9963, 0.5912], ["Si", 0.6638, 0.3319, 0.5903], ["Si", 0.8321, 0.6649, 0.5895], ["Si", 0.8305, 0.1636, 0.5914], ["C", 0.165, 0.664, 0.5776], ["C", 0.3339, 0.9983, 0.578], ["C", 0.1645, 0.1663, 0.577], ["C", 0.3325, 0.4992, 0.577], ["C", 0.4995, 0.8315, 0.5765], ["C", 0.4974, 0.3313, 0.5772], ["C", 0.6664, 0.664, 0.5764], ["C", 0.832, 0.9993, 0.5764], ["C", 0.6649, 0.1644, 0.5778], ["C", 0.8314, 0.4988, 0.5767], ["C", 0.0011, 0.8322, 0.5776], ["C", 0.9972, 0.3315, 0.5778], ["Si", 0.1663, 0.6662, 0.5365], ["Si", 0.3337, 0.9997, 0.5367], ["Si", 0.1663, 0.1669, 0.5362], ["Si", 0.3331, 0.4998, 0.5362], ["Si", 0.4998, 0.8331, 0.536], ["Si", 0.4994, 0.3328, 0.5364], ["Si", 0.6665, 0.6659, 0.5359], ["Si", 0.8331, 0.0004, 0.5359], ["Si", 0.666, 0.1658, 0.5366], ["Si", 0.8329, 0.4998, 0.536], ["Si", 0.0006, 0.8331, 0.5363], ["Si", 0.9993, 0.3327, 0.5365], ["C", 0.1667, 0.5, 0.5227], ["C", 0.3333, 0.8333, 0.5227], ["C", 0.1667, 1.0, 0.5227], ["C", 0.3333, 0.3333, 0.5227], ["C", 0.5, 0.6667, 0.5227], ["C", 0.5, 0.1667, 0.5227], ["C", 0.6667, 0.5, 0.5227], ["C", 0.8333, 0.8333, 0.5227], ["C", 0.6667, 1.0, 0.5227], ["C", 0.8333, 0.3333, 0.5227], ["C", 0.0, 0.6667, 0.5227], ["C", 0.0, 0.1667, 0.5227], ["Si", 0.1667, 0.5, 0.4819], ["Si", 0.3333, 0.8333, 0.4819], ["Si", 0.1667, 1.0, 0.4819], ["Si", 0.3333, 0.3333, 0.4819], ["Si", 0.5, 0.6667, 0.4819], ["Si", 0.5, 0.1667, 0.4819], ["Si", 0.6667, 0.5, 0.4819], ["Si", 0.8333, 0.8333, 0.4819], ["Si", 0.6667, 1.0, 0.4819], ["Si", 0.8333, 0.3333, 0.4819], ["Si", 0.0, 0.6667, 0.4819], ["Si", 0.0, 0.1667, 0.4819], ["C", 0.1667, 0.6667, 0.4683], ["C", 0.3333, 0.0, 0.4683], ["C", 0.1667, 0.1667, 0.4683], ["C", 0.3333, 0.5, 0.4683], ["C", 0.5, 0.8333, 0.4683], ["C", 0.5, 0.3333, 0.4683], ["C", 0.6667, 0.6667, 0.4683], ["C", 0.8333, 0.0, 0.4683], ["C", 0.6667, 0.1667, 0.4683], ["C", 0.8333, 0.5, 0.4683], ["C", 0.0, 0.8333, 0.4683], ["C", 0.0, 0.3333, 0.4683], ["Si", 0.1667, 0.6667, 0.4276], ["Si", 0.3333, 0.0, 0.4276], ["Si", 0.1667, 0.1667, 0.4276], ["Si", 0.3333, 0.5, 0.4276], ["Si", 0.5, 0.8333, 0.4276], ["Si", 0.5, 0.3333, 0.4276], ["Si", 0.6667, 0.6667, 0.4276], ["Si", 0.8333, 0.0, 0.4276], ["Si", 0.6667, 0.1667, 0.4276], ["Si", 0.8333, 0.5, 0.4276], ["Si", 0.0, 0.8333, 0.4276], ["Si", 0.0, 0.3333, 0.4276], ["C", 1.0, 0.5, 0.4142], ["C", 0.1667, 0.8333, 0.4142], ["C", 0.0, 0.0, 0.4142], ["C", 0.1667, 0.3333, 0.4142], ["C", 0.3333, 0.6667, 0.4142], ["C", 0.3333, 0.1667, 0.4142], ["C", 0.5, 0.5, 0.4142], ["C", 0.6667, 0.8333, 0.4142], ["C", 0.5, 1.0, 0.4142], ["C", 0.6667, 0.3333, 0.4142], ["C", 0.8333, 0.6667, 0.4142], ["C", 0.8333, 0.1667, 0.4142], ["Si", 1.0, 0.5, 0.3734], ["Si", 0.1667, 0.8333, 0.3734], ["Si", 0.0, 0.0, 0.3734], ["Si", 0.1667, 0.3333, 0.3734], ["Si", 0.3333, 0.6667, 0.3734], ["Si", 0.3333, 0.1667, 0.3734], ["Si", 0.5, 0.5, 0.3734], ["Si", 0.6667, 0.8333, 0.3734], ["Si", 0.5, 1.0, 0.3734], ["Si", 0.6667, 0.3333, 0.3734], ["Si", 0.8333, 0.6667, 0.3734], ["Si", 0.8333, 0.1667, 0.3734], ["C", 0.1667, 0.6667, 0.3598], ["C", 0.3333, 0.0, 0.3598], ["C", 0.1667, 0.1667, 0.3598], ["C", 0.3333, 0.5, 0.3598], ["C", 0.5, 0.8333, 0.3598], ["C", 0.5, 0.3333, 0.3598], ["C", 0.6667, 0.6667, 0.3598], ["C", 0.8333, 0.0, 0.3598], ["C", 0.6667, 0.1667, 0.3598], ["C", 0.8333, 0.5, 0.3598], ["C", 0.0, 0.8333, 0.3598], ["C", 0.0, 0.3333, 0.3598], ["H", 0.1667, 0.6667, 0.3367], ["H", 0.3333, 0.0, 0.3367], ["H", 0.1667, 0.1667, 0.3367], ["H", 0.3333, 0.5, 0.3367], ["H", 0.5, 0.8333, 0.3367], ["H", 0.5, 0.3333, 0.3367], ["H", 0.6667, 0.6667, 0.3367], ["H", 0.8333, 0.0, 0.3367], ["H", 0.6667, 0.1667, 0.3367], ["H", 0.8333, 0.5, 0.3367], ["H", 0.0, 0.8333, 0.3367], ["H", 0.0, 0.3333, 0.3367], ["Si", 0.9984, 0.502, 0.999], ["Si", 0.1642, 0.836, 0.0018], ["Si", 0.0006, 0.002, 0.9996], ["Si", 0.1641, 0.3353, 1.0], ["Si", 0.3324, 0.6712, 0.998], ["Si", 0.3365, 0.1696, 0.0008], ["Si", 0.4989, 0.5033, 0.0006], ["Si", 0.6669, 0.834, 0.9994], ["Si", 0.5035, 0.002, 0.0001], ["Si", 0.6606, 0.3336, 0.0009], ["Si", 0.8345, 0.6711, 0.9981], ["Si", 0.8253, 0.1677, 0.9991], ["C", 0.1654, 0.6687, 0.0133], ["C", 0.3349, 0.0015, 0.0135], ["C", 0.1669, 0.1683, 0.0128], ["C", 0.3311, 0.5026, 0.0128], ["C", 0.5005, 0.8342, 0.0132], ["C", 0.4981, 0.3369, 0.0147], ["C", 0.6676, 0.6681, 0.0131], ["C", 0.834, 0.0032, 0.0122], ["C", 0.6646, 0.1696, 0.0145], ["C", 0.8309, 0.5018, 0.012], ["C", 0.9977, 0.8357, 0.0137], ["C", 0.9963, 0.3329, 0.0126], ["Si", 0.1668, 0.6667, 0.0539], ["Si", 0.3342, 0.0002, 0.0543], ["Si", 0.1666, 0.1669, 0.054], ["Si", 0.3329, 0.5008, 0.0538], ["Si", 0.4997, 0.8329, 0.0538], ["Si", 0.4997, 0.334, 0.0547], ["Si", 0.6671, 0.6668, 0.0538], ["Si", 0.8335, 0.0007, 0.0536], ["Si", 0.6663, 0.167, 0.0545], ["Si", 0.8328, 0.5005, 0.0535], ["Si", 0.9988, 0.8333, 0.0542], ["Si", 0.9989, 0.3329, 0.0537], ["C", 0.1667, 0.5, 0.0677], ["C", 0.3333, 0.8333, 0.0677], ["C", 0.1667, 1.0, 0.0677], ["C", 0.3333, 0.3333, 0.0677], ["C", 0.5, 0.6667, 0.0677], ["C", 0.5, 0.1667, 0.0677], ["C", 0.6667, 0.5, 0.0677], ["C", 0.8333, 0.8333, 0.0677], ["C", 0.6667, 1.0, 0.0677], ["C", 0.8333, 0.3333, 0.0677], ["C", 0.0, 0.6667, 0.0677], ["C", 0.0, 0.1667, 0.0677], ["Si", 0.1667, 0.5, 0.1085], ["Si", 0.3333, 0.8333, 0.1085], ["Si", 0.1667, 1.0, 0.1085], ["Si", 0.3333, 0.3333, 0.1085], ["Si", 0.5, 0.6667, 0.1085], ["Si", 0.5, 0.1667, 0.1085], ["Si", 0.6667, 0.5, 0.1085], ["Si", 0.8333, 0.8333, 0.1085], ["Si", 0.6667, 1.0, 0.1085], ["Si", 0.8333, 0.3333, 0.1085], ["Si", 0.0, 0.6667, 0.1085], ["Si", 0.0, 0.1667, 0.1085], ["C", 0.1667, 0.6667, 0.1221], ["C", 0.3333, 0.0, 0.1221], ["C", 0.1667, 0.1667, 0.1221], ["C", 0.3333, 0.5, 0.1221], ["C", 0.5, 0.8333, 0.1221], ["C", 0.5, 0.3333, 0.1221], ["C", 0.6667, 0.6667, 0.1221], ["C", 0.8333, 0.0, 0.1221], ["C", 0.6667, 0.1667, 0.1221], ["C", 0.8333, 0.5, 0.1221], ["C", 0.0, 0.8333, 0.1221], ["C", 0.0, 0.3333, 0.1221], ["Si", 0.1667, 0.6667, 0.1627], ["Si", 0.3333, 0.0, 0.1627], ["Si", 0.1667, 0.1667, 0.1627], ["Si", 0.3333, 0.5, 0.1627], ["Si", 0.5, 0.8333, 0.1627], ["Si", 0.5, 0.3333, 0.1627], ["Si", 0.6667, 0.6667, 0.1627], ["Si", 0.8333, 0.0, 0.1627], ["Si", 0.6667, 0.1667, 0.1627], ["Si", 0.8333, 0.5, 0.1627], ["Si", 0.0, 0.8333, 0.1627], ["Si", 0.0, 0.3333, 0.1627], ["C", 1.0, 0.5, 0.1762], ["C", 0.1667, 0.8333, 0.1762], ["C", 0.0, 0.0, 0.1762], ["C", 0.1667, 0.3333, 0.1762], ["C", 0.3333, 0.6667, 0.1762], ["C", 0.3333, 0.1667, 0.1762], ["C", 0.5, 0.5, 0.1762], ["C", 0.6667, 0.8333, 0.1762], ["C", 0.5, 1.0, 0.1762], ["C", 0.6667, 0.3333, 0.1762], ["C", 0.8333, 0.6667, 0.1762], ["C", 0.8333, 0.1667, 0.1762], ["Si", 1.0, 0.5, 0.217], ["Si", 0.1667, 0.8333, 0.217], ["Si", 0.0, 0.0, 0.217], ["Si", 0.1667, 0.3333, 0.217], ["Si", 0.3333, 0.6667, 0.217], ["Si", 0.3333, 0.1667, 0.217], ["Si", 0.5, 0.5, 0.217], ["Si", 0.6667, 0.8333, 0.217], ["Si", 0.5, 1.0, 0.217], ["Si", 0.6667, 0.3333, 0.217], ["Si", 0.8333, 0.6667, 0.217], ["Si", 0.8333, 0.1667, 0.217], ["C", 0.1667, 0.6667, 0.2305], ["C", 0.3333, 0.0, 0.2305], ["C", 0.1667, 0.1667, 0.2305], ["C", 0.3333, 0.5, 0.2305], ["C", 0.5, 0.8333, 0.2305], ["C", 0.5, 0.3333, 0.2305], ["C", 0.6667, 0.6667, 0.2305], ["C", 0.8333, 0.0, 0.2305], ["C", 0.6667, 0.1667, 0.2305], ["C", 0.8333, 0.5, 0.2305], ["C", 0.0, 0.8333, 0.2305], ["C", 0.0, 0.3333, 0.2305], ["H", 0.1667, 0.6667, 0.2536], ["H", 0.3333, 0.0, 0.2536], ["H", 0.1667, 0.1667, 0.2536], ["H", 0.3333, 0.5, 0.2536], ["H", 0.5, 0.8333, 0.2536], ["H", 0.5, 0.3333, 0.2536], ["H", 0.6667, 0.6667, 0.2536], ["H", 0.8333, 0.0, 0.2536], ["H", 0.6667, 0.1667, 0.2536], ["H", 0.8333, 0.5, 0.2536], ["H", 0.0, 0.8333, 0.2536], ["H", 0.0, 0.3333, 0.2536], ["Sn", 0.8748, 0.0641, 0.7079], ["Sn", 0.8932, 0.8948, 0.7603], ["O", 0.6659, 0.5295, 0.7287], ["N", 0.2636, 0.3556, 0.7966], ["O", 0.5028, 0.5076, 0.6256], ["O", 0.0189, 0.0093, 0.9629], ["O", 0.499, 0.5095, 0.9654], ["N", 0.7304, 0.9026, 0.7376], ["O", 0.1584, 0.3297, 0.9642], ["O", 0.3658, 0.1684, 0.7186], ["N", 0.3564, 0.1864, 0.9631], ["Sn", 0.3215, 0.9099, 0.9401], ["O", 0.368, 0.4098, 0.7411], ["Sn", 0.8201, 0.4934, 0.7857], ["N", 0.7749, 0.8954, 0.678], ["O", 0.6762, 0.8359, 0.9646], ["Sn", 0.2256, 0.9421, 0.8762], ["O", 0.8262, 0.1574, 0.6273], ["O", 0.5196, 0.5841, 0.6856], ["O", 0.0861, 0.0373, 0.9083], ["O", 0.5136, 0.1718, 0.8049], ["N", 0.4247, 0.9715, 0.8566], ["Sn", 0.4146, 0.8301, 0.8266], ["O", 0.0143, 0.5661, 0.7371], ["O", 0.5013, 0.5817, 0.9172], ["Sn", 0.8534, 0.0823, 0.8241], ["O", 0.5099, 0.3676, 0.9277], ["B", 0.5071, 0.4899, 0.936], ["Sn", 0.5766, 0.7612, 0.7097], ["O", 0.7338, 0.3087, 0.8307], ["Sn", 0.4137, 0.0375, 0.7683], ["Sn", 0.3641, 0.5134, 0.6529], ["Sn", 0.8782, 0.633, 0.7235], ["O", 0.9782, 0.4896, 0.6264], ["O", 0.4872, 0.8197, 0.6755], ["Sn", 0.2062, 0.2351, 0.7587], ["O", 0.2129, 0.537, 0.6747], ["O", 0.2828, 0.1195, 0.7795], ["B", 0.1275, 0.5882, 0.8166], ["Sn", 0.5215, 0.7593, 0.9351], ["N", 0.8956, 0.9374, 0.8033], ["N", 0.5184, 0.0116, 0.9626], ["O", 0.8576, 0.6485, 0.679], ["O", 0.8455, 0.6877, 0.9627], ["O", 0.0444, 0.7897, 0.8546], ["O", 0.3815, 0.0093, 0.6776], ["B", 0.1347, 0.3699, 0.8073], ["O", 0.5807, 0.5423, 0.7897], ["O", 0.9941, 0.9973, 0.6251], ["O", 0.3372, 0.6682, 0.6261], ["O", 0.3394, 0.8625, 0.7907], ["Sn", 0.7888, 0.4687, 0.6543], ["N", 0.1687, 0.3412, 0.6286], ["B", 0.659, 0.1113, 0.949], ["O", 0.1739, 0.8245, 0.6273], ["Sn", 0.5544, 0.0019, 0.8916], ["Sn", 0.4795, 0.3963, 0.7069], ["O", 0.5023, 0.977, 0.6274], ["O", 0.4974, 0.7182, 0.8104], ["O", 0.8836, 0.6998, 0.7673], ["Sn", 0.2044, 0.9591, 0.7047], ["O", 0.8872, 0.3963, 0.6794], ["O", 0.9981, 0.8502, 0.7221], ["O", 0.0946, 0.9793, 0.672], ["Sn", 0.1683, 0.1671, 0.6503], ["O", 0.1565, 0.8511, 0.9665], ["O", 0.1215, 0.8048, 0.9129], ["N", 0.6616, 0.8924, 0.9009], ["O", 0.6576, 0.0628, 0.8164], ["N", 0.3298, 0.6827, 0.9607], ["N", 0.1297, 0.3638, 0.8436], ["N", 0.2181, 0.104, 0.8504], ["O", 0.0004, 0.5033, 0.9645], ["O", 0.5127, 0.4149, 0.8355], ["O", 0.1752, 0.7548, 0.6896], ["O", 0.6766, 0.8292, 0.624], ["Sn", 0.1247, 0.1924, 0.8755], ["O", 0.8345, 0.6618, 0.6258], ["Sn", 0.8968, 0.8094, 0.8351], ["O", 0.0158, 0.1985, 0.6772], ["O", 0.789, 0.1609, 0.9642], ["Sn", 0.3533, 0.2328, 0.8194], ["B", 0.7671, 0.8661, 0.8892], ["O", 0.985, 0.5583, 0.817], ["Sn", 0.1934, 0.1896, 0.9406], ["N", 0.0222, 0.0996, 0.7403], ["B", 0.6058, 0.5214, 0.8176], ["Sn", 0.4108, 0.5712, 0.7788], ["Sn", 0.9695, 0.8342, 0.9337], ["Sn", 0.8894, 0.8266, 0.6548], ["O", 0.8243, 0.79, 0.9023], ["O", 0.5842, 0.131, 0.7428], ["N", 0.4035, 0.685, 0.7406], ["Sn", 0.8767, 0.4747, 0.8588], ["O", 0.6269, 0.3196, 0.9658], ["O", 0.3226, 0.3257, 0.6753], ["N", 0.9264, 0.2049, 0.8655], ["O", 0.3672, 0.0596, 0.9081], ["O", 0.663, 0.3335, 0.6253], ["Sn", 0.5538, 0.1473, 0.7013], ["B", 0.5007, 0.2872, 0.9519], ["Sn", 0.222, 0.6815, 0.7268], ["O", 0.9973, 0.2504, 0.7997], ["O", 0.8128, 0.9074, 0.8592], ["Sn", 0.0276, 0.3731, 0.6562], ["O", 0.6096, 0.3402, 0.6836], ["N", 0.005, 0.3324, 0.8521], ["Sn", 0.3141, 0.8136, 0.6546], ["O", 0.2256, 0.3218, 0.9077], ["O", 0.2169, 0.6696, 0.8375], ["O", 0.3159, 0.1579, 0.6257], ["O", 0.7058, 0.1003, 0.6882], ["O", 0.6673, 0.1522, 0.9206], ["B", 0.6359, 0.1829, 0.819], ["O", 0.7544, 0.5966, 0.8271], ["Sn", 0.6724, 0.9768, 0.6508], ["O", 0.1663, 0.5149, 0.7962], ["O", 0.3948, 0.8215, 0.9111], ["O", 0.2783, 0.8922, 0.7377], ["Sn", 0.1456, 0.5161, 0.9348]]}, "definitions": "The barrier for holes is the channel's valence edge less the insulator's, and that for electrons is the insulator's conduction edge less the channel's. By our own rule, the glass's valence edge passes over one filled level for every 20 anions, which in oxides usually puts it 0.2 to 0.7 eV under the highest, and with nitrogen can put it further. Its conduction edge passes over up to as many empty levels that are spread over fewer than ten atoms.", "notes_on_the_results": {"known_limit": "Against 12 measured cases on GaN and SiC, ten of this method's conduction edges were within about 0.8 eV, as often high as low. MgO's was about 3 eV too low, and that of an oxide of Al and Ti 1.5 eV too high. So a change in the barrier for electrons between insulators was no better than predicting none. "}, "run_times": ["r²SCAN and HSE06 on the channel's crystal (8 atoms): 8 s on 16 vCPUs (Intel Xeon).", "melt, quench and vibrations of the glass with PET-MAD, 6 runs (109 atoms): 1,621 to 2,051 s each on 4 vCPUs (Intel Xeon).", "r²SCAN relaxation of the glass in the DFT code, 6 runs (109 atoms): 328 to 994 s each on 16 vCPUs (AMD EPYC).", "levels of the glass in the DFT code, once with HSE06 and twice with dielectric-dependent PBE0, 5 runs (109 atoms): 245 to 490 s each on 16 vCPUs (AMD EPYC, Intel Xeon).", "melt and quench of the insulator on the channel with PET-MAD, 10 runs (288 atoms): 705 to 3,548 s each on 16 vCPUs (AMD EPYC, Intel Xeon).", "r²SCAN relaxation of the stack in the DFT code, 10 runs (384 atoms): 302 to 660 s each on 16 vCPUs (AMD EPYC, Intel Xeon)."]}